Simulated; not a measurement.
{"formula": "Ag5Os2Cl12", "space_group": "P-1", "property": "Bader charges", "method": {"name": "r²SCAN+rVV10, with Bader's analysis of the density", "program": "our DFT code", "known_error": "In our tests on over 100 crystals, our DFT code's and VASP's mean charges of an element differed by 0.01 e in the median, and by about 0.3 e at most, in perchlorates, where our DFT code's match a calculation with all the electrons."}, "notes": ["Sites are numbered by element in the order of the structure's list, and are given only where an element's atoms differ by 0.05 e or more.", "A Bader charge is not an oxidation state: in a salt it's usually smaller, and in an alloy it also counts how the atoms share the space.", "Our own script averages the atoms' charges, and gives any maximum of the density on a bond between two like atoms of a non-metal or metalloid to those atoms.", "Electrons between the atoms, as in an electride, count as an atom's unless the density has a maximum there.", "The values leave out spin–orbit coupling."], "caution": "The crystal's structure or ground state is in some doubt; see the notes after the results.", "values": {"mean_charges_e": {"Ag": 0.63, "Os": 1.2, "Cl": -0.46}, "charges_of_unlike_sites_e": {"Cl1": -0.54, "Cl2": -0.42, "Cl3": -0.4, "Cl4": -0.58, "Cl5": -0.42, "Cl6": -0.42}, "mean_basin_volumes_Å3": {"Ag": 20.2, "Os": 16.0, "Cl": 26.5}}, "structure": {"cell": {"a": 7.59, "b": 7.321, "c": 9.122, "alpha": 109.98, "beta": 105.77, "gamma": 90.61}, "sites": [["Ag", "1a", 0, 0, 0], ["Ag", "2i", 0.0425, 0.5643, 0.2115], ["Ag", "2i", 0.4328, 0.6459, 0.9205], ["Os", "2i", 0.387, 0.9894, 0.5535], ["Cl", "2i", 0.1278, 0.7501, 0.8102], ["Cl", "2i", 0.1268, -0.057, 0.3385], ["Cl", "2i", 0.3361, 0.6624, 0.4982], ["Cl", "2i", 0.2321, 0.363, 0.0228], ["Cl", "2i", 0.3196, 0.3045, 0.6478], ["Cl", "2i", 0.5392, 1.0194, 0.8148]], "relaxed_in": "r²SCAN+rVV10", "starting_structure": "a calculated one from the Alexandria database"}, "ground_state": {"method": "r²SCAN+rVV10", "program": "our DFT code", "energy_above_hull_meV_per_atom": 58, "magnetic_order": "none"}, "notes_on_the_results": {"notes": ["The remaining notes are on the crystal's structure and ground state.", "The crystal's relaxation moved far from the starting structure.", "In our runs, under 1% of the halogen-rich crystals that began from a measured structure were metals without moments. So the real crystal may distort, split its valences or take moments, and have a gap, though HSE06 seldom opened one in such a metal's own structure."]}, "run_times": {"this_property": ["Our DFT code, r²SCAN+rVV10 single point with Bader charges (19 atoms, 245 k-points): 91 s on 16 vCPUs (Intel Xeon)."]}}